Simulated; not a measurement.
{"formula": "Mo2IrB2", "space_group": "Pnnm", "property": "orbital make-up of the electronic states", "method": {"name": "r²SCAN, with Löwdin's projections of the states", "program": "our DFT code", "known_error": "In our tests on 61 crystals, our DFT code and VASP agreed within 0.05 eV on a centre and 1 point on a share nine times in ten, but another choice of orbitals often changes a share by 10 to 60% of itself, and typically moves a centre by 0.1 eV, or by 0.3 for an early metal's d and 0.7 for a metal's p."}, "notes": ["Our DFT code projects the states on free atoms' orbitals, made orthogonal by Löwdin's method, and our own script averages over energy, so counts and shares are approximate.", "A shell's centre is the mean energy of the middle 80% of its filled states, over all its element's atoms, and its marks are the means around their 10% and 90% points. Its count includes its share of the bonds, so a formally empty shell has one too.", "Energies are from the Fermi level, and states are counted down to −12 eV, or −17 for Mo 4d and B 2p. A shell may have gaps between its marks, so its centre is a mean and needn't be a level. Weight in a distant band can pull a mark far out, and the centre too.", "Densities of states are of both spins, and are converged to about 5%, except beside narrow peaks and in dips. Those at the Fermi level are averaged over about 0.1 eV, so beside a steep edge they take in its tail.", "The rest of the states lies in shells that aren't named, such as most elements' outer s, or in no orbital, as between the atoms. Most metals' empty p shells aren't projected on, so their neighbours' counts and shares take in part of that weight.", "These states are calculated without spin–orbit coupling, which would split Ir 5d."], "values": {"filled_shells": {"Mo 4d": {"electrons_per_atom": 5.1, "centre_eV": -3.6, "lower_mark_eV": -7.6, "upper_mark_eV": -0.7}, "Ir 5d": {"electrons_per_atom": 7.8, "centre_eV": -3.98, "lower_mark_eV": -6.6, "upper_mark_eV": -0.9}, "B 2p": {"electrons_per_atom": 2.5, "centre_eV": -5.36, "lower_mark_eV": -8.9, "upper_mark_eV": -2.2}}, "states_at_the_fermi_level_per_eV_per_atom": 0.47, "mean_states_per_eV_per_atom_in_ranges_from_the_fermi_level": {"−1.5 to 0 eV": 0.51, "−0.3 to 0 eV": 0.51, "0 to 0.3 eV": 0.39, "0 to 1.5 eV": 0.58}, "shares_at_the_fermi_level_percent": {"Mo 4d": 61, "Ir 5d": 28, "B 2p": 7, "the rest": 4}, "states_at_the_fermi_level_per_eV_per_atom_of_its_element": {"Mo 4d": 0.72, "Ir 5d": 0.65, "B 2p": 0.086}}, "structure": {"cell": {"a": 7.352, "b": 9.397, "c": 3.239}, "sites": [["Mo", "4g", 0.0717, 0.1381, 0], ["Mo", "4g", 0.3108, 0.8686, 0], ["Ir", "4g", 0.1214, 0.6107, 0], ["B", "4g", 0.376, 0.2619, 0], ["B", "4g", 0.3829, 0.4598, 0]], "relaxed_in": "r²SCAN", "starting_structure": "a measured one from the Crystallography Open Database"}, "ground_state": {"method": "r²SCAN", "program": "our DFT code", "energy_above_hull_meV_per_atom": 43, "magnetic_order": "none"}, "notes_on_the_results": {"notes": ["Within 1.5 eV of the Fermi level the density of states, per eV and atom and averaged over about 0.1 eV, is highest (0.83) at +1.45 eV. Within 1.5 eV of the Fermi level it is lowest (0.35) at the lower end of that range."]}, "run_times": {"this_property": ["Our DFT code, r²SCAN single point with density of states (20 atoms, 220 k-points, 1,260-point k-mesh for the density of states): 44 s on 16 vCPUs (AMD EPYC)."]}}